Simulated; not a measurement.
{"formula": "CsBr", "space_group": "Pm-3m", "property": "the optical frequencies, with the atoms that move in each", "method": {"name": "lattice dynamics at Γ, starting from the crystal as relaxed in rVV10", "program": "VASP 6.6.1", "run_in": "rVV10", "as_run": ["VASP calculated the vibrations at Γ from displacements in rVV10, for the relaxed crystal."], "in_general": "The harmonic frequencies at the zone centre of the primitive cell are calculated in the ground state's own method and magnetic order, for a metal or an insulator. They leave out the longitudinal shift, anharmonicity and the rest of the zone, so they can't show that a crystal is stable. Against 15 or more crystals' measurements, r²SCAN's and HSE06's highest frequency was typically 2 or 3% off, more if soft. Our DFT code gives the force constants, or VASP the forces on displaced atoms, from which our own scripts take them. The scripts impose the crystal's symmetry and the acoustic sum rule, and find the modes."}, "notes": ["VASP calculated the vibrations at Γ from displacements in rVV10, for the relaxed crystal."], "structure": {"cell": {"a": 4.278}, "sites": [["Cs", "1a", 0, 0, 0], ["Br", "1b", 0.5, 0.5, 0.5]], "relaxed_in": "rVV10", "starting_structure": "a measured one from the Crystallography Open Database"}, "values": {"lowest_optical_vibration_at_Γ_in_cm⁻¹": 77, "highest_vibration_at_Γ_without_the_longitudinal_shift_in_cm⁻¹": 77}, "notes_on_the_results": {"notes": ["Optical vibrations at Γ in cm⁻¹: 77 (×3). Its kinetic energy is 62% Br and 38% Cs. In a polar crystal these are the transverse frequencies.", "Each element's frequency in cm⁻¹, if one of its atoms moved in every primitive cell, all in step, with the other atoms held, as a root mean square over sites and directions: Cs 47 and Br 61. The root mean square of all the frequencies at Γ, with the three acoustic ones as zero, is 55 cm⁻¹."]}, "run_times": {"this_calculation": ["VASP, rVV10 forces in one displaced cell for Γ phonons, 2 runs (2 atoms, 108 k-points): 17 to 18 s each on 16 vCPUs (AMD EPYC)."]}}